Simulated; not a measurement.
{"formula": "Si3N4", "space_group": "P6_3/m", "property": "Seebeck coefficient against doping and temperature", "of": {"carriers": "holes"}, "method": {"name": "Boltzmann equation at a constant relaxation time, on r²SCAN's bands with spin–orbit coupling", "program": "The DFT code and BoltzTraP2 26.3.1", "known_error": "In our only tests with gaps over 1 eV in r²SCAN, on three oxides and TiCoSb, whose gaps reach 2.2 eV, it fell short of all 14 measured coefficients, typically by a third."}, "notes": ["BoltzTraP2 interpolated the bands from 157 k-points that symmetry leaves distinct, and misses further points near the edges by about 2 meV.", "Each mass is that of one parabolic band with as many holes and the same conductivity or Seebeck coefficient.", "The values without an axis are for grains of all orientations side by side.", "While one sign of carrier conducts, the coefficient depends on how the relaxation time changes with energy, and not on its length. The second set of values has scattering in proportion to the density of states, which in doped crystals missed measurements by more, nearly always falling short, and sometimes had the wrong sign.", "Doping only moves the Fermi level in the static crystal's bands, which is crude at 10²¹ per cm³. Phonon drag and polarons are left out, and whether the crystal can be so doped or so heated isn't calculated.", "The remaining notes are on the crystal's structure and ground state.", "The gap in r²SCAN is typically 20 to 30% too narrow, by our tests."], "caution": "Some of these results are doubtful; see the notes after them.", "values": {"net_doping_per_cm3": [1e+18, 1e+19, 1e+20, 1e+21], "seebeck_coefficient_microvolt_per_K": {"300 K": [563, 366, 180, 54], "600 K": [661, 463, 269, 114], "900 K": [726, 528, 332, 160]}, "seebeck_coefficient_with_scattering_by_density_of_states_microvolt_per_K": {"300 K": [508, 312, 131, -3], "600 K": [594, 396, 203, 40], "900 K": [651, 453, 257, 86]}, "seebeck_coefficient_by_axis_microvolt_per_K": {"a": {"300 K": [563, 366, 180, 53], "600 K": [657, 459, 265, 102], "900 K": [713, 515, 319, 140]}, "c": {"300 K": [564, 367, 180, 57], "600 K": [674, 477, 285, 152], "900 K": [767, 569, 376, 214]}}, "conductivity_over_relaxation_time_1e18_per_ohm_m_s": {"300 K": [0.026, 0.26, 2.5, 19], "600 K": [0.022, 0.22, 2.1, 16], "900 K": [0.018, 0.18, 1.7, 15]}, "conductivity_over_relaxation_time_by_axis_1e18_per_ohm_m_s": {"a": {"300 K": [0.031, 0.31, 3.0, 22], "600 K": [0.026, 0.26, 2.5, 19], "900 K": [0.021, 0.21, 2.0, 16]}, "c": {"300 K": [0.015, 0.15, 1.5, 11], "600 K": [0.013, 0.13, 1.3, 11], "900 K": [0.012, 0.12, 1.2, 12]}}, "fermi_level_below_the_valence_band_top_eV": {"300 K": [-0.1, -0.04, 0.03, 0.17], "600 K": [-0.27, -0.15, -0.02, 0.15], "900 K": [-0.47, -0.29, -0.1, 0.11]}, "conductivity_mass_in_electron_masses": {"300 K": [1.1, 1.1, 1.1, 1.5], "600 K": [1.3, 1.3, 1.3, 1.7], "900 K": [1.6, 1.6, 1.6, 1.9]}, "seebeck_mass_in_electron_masses": {"300 K": [1.7, 1.7, 1.7, 1.8], "600 K": [1.8, 1.8, 1.8, 2.1], "900 K": [2.0, 2.0, 2.0, 2.2]}, "highest_power_factor_over_relaxation_time_1e10_W_per_m_K2_s": {"300 K": 8.4, "600 K": 22, "900 K": 38}, "doping_at_that_power_factor_per_cm3": {"300 K": 2e+20, "600 K": 6e+20, "900 K": 1e+21}, "seebeck_coefficient_at_that_power_factor_microvolt_per_K": {"300 K": 139, "600 K": 140, "900 K": 160}, "gap_of_these_bands_eV": 4.99}, "structure": {"cell": {"a": 7.606, "c": 2.906}, "sites": [["Si", "6h", 0.1754, 0.406, 0.25], ["N", "2c", "1/3", "2/3", 0.25], ["N", "6h", 0.3303, 0.2991, 0.25]], "relaxed_in": "r²SCAN", "starting_structure": "a measured one from the Crystallography Open Database"}, "ground_state": {"method": "r²SCAN", "program": "dft", "energy_above_hull_meV_per_atom": 0, "magnetic_order": "none"}, "notes_on_the_results": {"notes": ["The bands have a gap of 4.99 eV, against a gap of 4.99 eV without spin–orbit coupling.", "Within 0.3 eV of their top, the valence bands have maxima at a point near k = (0, 0, 0.17) (2 valleys). Here k is in the reciprocal axes of the conventional cell. Valleys with a barrier of under 15 meV between them count as one.", "The highest power factor is sought among the dopings of 10¹⁷ to 10²¹ per cm³ that give the coefficient the carriers' own sign, and leave the Fermi level within 0.5 eV of the gap. At 900 K it is still rising at one of those limits."]}, "run_times": {"this_property": ["r²SCAN+SOC single point with band energies, 3 runs (14 atoms, 72 k-points): from 19 s (bands at 35 k-points) to 29 s (bands at 63 k-points) on 16 vCPUs (AMD EPYC), summing to 73 s.", "BoltzTraP2, band interpolation and Boltzmann transport (14 atoms, 9 bands, 157 irreducible k-points): 7 s on 4 vCPUs (AMD EPYC).", "BoltzTraP2, band interpolation and search for valleys (14 atoms, 9 bands, 157 irreducible k-points): 5 s on 4 vCPUs (AMD EPYC).", "Together these used 20 vCPU-minutes."]}}